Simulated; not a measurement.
{"formula": "Na3CuF7", "space_group": "Cm", "property": "orbital make-up of the electronic states", "method": {"name": "r²SCAN, with Löwdin's projections of the states", "program": "our DFT code", "known_error": "In our tests on 61 crystals, our DFT code and VASP agreed within 0.05 eV on a centre and 1 point on a share nine times in ten, but another choice of orbitals often changes a share by 10 to 60% of itself, and typically moves a centre by 0.1 eV, or by 0.3 for an early metal's d and 0.7 for a metal's p."}, "notes": ["Our DFT code projects the states on free atoms' orbitals, made orthogonal by Löwdin's method, and our own script averages over energy, so counts and shares are approximate.", "A shell's centre is the mean energy of the middle 80% of its filled states, over all its element's atoms, and its marks are the means around their 10% and 90% points. Its count includes its share of the bonds, so a formally empty shell has one too.", "What a shell has below the lowest energy that is counted, as in the 2s bands of N, O and F, is left out, so its count can be short.", "Energies are from the valence-band top, and states are counted down to −12 eV. A shell may have gaps between its marks, so its centre is a mean and needn't be a level. Weight in a distant band can pull a mark far out, and the centre too.", "The shares of the highest filled and the lowest empty state are means over any states that are degenerate with them. Those within 0.3 eV can differ, since a flatter band nearby can outweigh that state.", "The rest of the states lies in shells that aren't named, such as most elements' outer s, or in no orbital, as between the atoms. Most metals' empty p shells aren't projected on, so their neighbours' counts and shares take in part of that weight.", "The remaining notes are on the crystal's structure and ground state.", "r²SCAN can choose the wrong magnetic order, or give one to a crystal that really has none."], "caution": "The crystal's structure or ground state is in some doubt; see the notes after the results.", "structure": {"cell": {"a": 7.11, "b": 7.878, "c": 5.564, "beta": 117.31}, "sites": [["Na", "2a", 0, 0, 0], ["Na", "4b", 0.0006, 0.2872, 0.5286], ["Cu", "2a", 0.5021, 0, 0.0319], ["F", "2a", 0.3441, 0, 0.2273], ["F", "2a", 0.6573, 0, 0.8337], ["F", "2a", 0.9961, 0, 0.5604], ["F", "4b", 0.1717, 0.3275, 0.2646], ["F", "4b", 0.3314, 0.173, 0.7999]], "relaxed_in": "r²SCAN", "starting_structure": "a calculated one from the Alexandria database"}, "values": {"filled_shells": {"Cu 3d": {"electrons_per_atom": 8.7, "centre_eV": -3.08, "lower_mark_eV": -5.2, "upper_mark_eV": -0.6}, "F 2p": {"electrons_per_atom": 5.6, "centre_eV": -1.84, "lower_mark_eV": -3.8, "upper_mark_eV": -0.6}}, "shares_within_0.3_eV_of_the_valence_band_top_percent": {"F 2p": 73, "Cu 3d": 25, "the rest": 2}, "shares_within_0.3_eV_of_the_conduction_band_bottom_percent": {"F 2p": 96, "Cu 3d": 3, "the rest": 1}, "shares_of_the_highest_filled_state_percent": {"F 2p": 74, "Cu 3d": 25, "the rest": 2}, "shares_of_the_lowest_empty_state_percent": {"F 2p": 91, "Cu 3d": 7, "the rest": 2}}, "ground_state": {"method": "r²SCAN", "program": "our DFT code", "energy_above_hull_meV_per_atom": 73, "magnetic_order": "antiferromagnetic"}, "notes_on_the_results": {"notes": ["The remaining notes are on the crystal's structure and ground state.", "Without a U, the gap in r²SCAN of a compound with moments on an open d shell can be several times too narrow."]}, "run_times": {"this_property": ["Our DFT code, r²SCAN single point with density of states (22 atoms, 120 k-points, 693-point k-mesh for the density of states, spin-polarised): 5.0 min on 16 vCPUs (Intel Xeon)."]}}